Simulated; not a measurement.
{"formula": "Nb3Sn", "space_group": "Pm-3n", "property": "the elastic constants, and the bulk, shear and Young's moduli", "method": {"name": "small strains, starting from the crystal as relaxed in r²SCAN+D4", "program": "our DFT code", "run_in": "r²SCAN+D4", "as_run": ["Our DFT code strained the relaxed crystal, in r²SCAN+D4."], "in_general": "The cell is strained slightly along each independent direction, its atoms are relaxed, and the elastic constants are read from the stresses, in the ground state's own method and magnetic order. The moduli are Hill's means for a dense polycrystal at 0 K. They say how a perfect crystal gives at first, and nothing of when it yields or breaks. Our DFT code, VASP or ABINIT gives the forces and stresses, and our own scripts fit the constants to them. Outside our DFT code they also relax the atoms, and they correct VASP's stress for its cutoff."}, "notes": ["Our DFT code strained the relaxed crystal, in r²SCAN+D4."], "caution": "Some of these results are doubtful; see the notes after them.", "structure": {"cell": {"a": 5.294}, "sites": [["Nb", "6c", 0.25, 0, 0.5], ["Sn", "2a", 0, 0, 0]], "relaxed_in": "r²SCAN+D4", "starting_structure": "a measured one from the Crystallography Open Database"}, "values": {"bulk_modulus_in_GPa": null, "shear_modulus_in_GPa": null, "Young's_modulus_in_GPa": null}, "notes_on_the_results": {"notes": ["Stiffness: no reliable result. A strained cell lies 1.4 meV per atom lower than it would if its stress were linear in the strain, so the stresses give no reliable elastic constants. That can happen where a strain lets an open shell's orbitals or spins settle into another state, or where the crystal is near an instability.", "A linear fit to the stresses all the same gives, in GPa, C₁₁ = 221, C₁₂ = 152, C₄₄ = 31.3 (atoms relaxed under strains of about 2%). Hill's mean of those gives a bulk modulus of 175 GPa and a shear modulus of 32.4 GPa. These numbers may be far off, and don't count as results."]}, "run_times": {"this_calculation": ["Our DFT code, r²SCAN+D4 relaxation in a fixed cell for the elastic constants, 5 runs (8 atoms, 13×13×13 k-mesh, spin-polarised): from 26 s (1 step) to 4.2 min (7 steps) on 16 vCPUs (AMD EPYC), summing to 16 min.", "dftd4, D4 dispersion coefficients under strain (8 atoms): 2 s on 4 vCPUs (AMD EPYC).", "Together these used 4.2 vCPU-hours."]}}